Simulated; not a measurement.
{"film": "NiSi", "face": "NiSi(111)", "precursor": "Ni(Me-amd)2", "co_reactants": ["Si2Cl6", "H2"], "abbreviations": {"HMe-amd": "N,N'-dimethylacetamidine, C4H10N2", "Me-amd": "N,N'-dimethylacetamidinate, C4H9N2"}, "about": "A calculated cycle of thermal atomic layer deposition (ALD), in growth on one face of the film itself, so it says nothing of nucleation on another material. Its values are calculated, and use a measurement only where they say so. The precursor and the process may never have been tried, and volatility wasn't calculated. * marks an adsorbed species, (g) a gas and (s) a solid. Formulas show which atoms are joined, and no multiple bonds.", "caveat": "In rev-vdW-DF2's tests of this slab with Cl, CO and an adatom, a finer k-mesh than the energies' moved an energy of adsorption by up to 0.01 eV (0.8%), a wider cell (where the site was the same) by 0.009 eV (0.7%), and more held layers by 0.03 eV (2.3%), where the percentages are of those energies' mean size.", "series": ["Thermal ALD on NiSi(111) with Si2Cl6 and then H2, in which the metal's precursor changes", "Thermal ALD on NiSi(111) from Ni(Me-amd)2, in which the co-reactant changes", "Thermal ALD from Ni(Me-amd)2 and Si2Cl6 and then H2, in which the film or its face changes"], "conditions": "Ni(Me-amd)2 at 10 Pa for 2 s, then Si2Cl6 at 100 Pa for 10 s, then H2 at 100 Pa for 10 s, each followed by 5 s in vacuum.", "method": {"slab": "The slab was cut from the crystal at rev-vdW-DF2's lattice (a = 5.156, b = 3.364, c = 5.600 Å), and is 8.2 Å thick, with its lowest 57% of atoms held and Ni and Si outermost. In rev-vdW-DF2 it had the lowest surface energy, by only 1 to 3%, of 39 endings of 9 low-index faces that aren't polar, each in its smallest cell, at chemical potentials midway between those of the film's equilibria with its two neighbouring solids.", "dft": "Plane-wave PAW DFT in our DFT code. Each adsorbed fragment and each step was calculated alone on a slab about 11 to 14 Å wide. Learned potentials proposed poses and paths, and rev-vdW-DF2 gave the structures and the adsorbates' harmonic vibrations. r²SCAN+rVV10, optB88-vdW and RPBE are single points on those. optB88-vdW is close kin to rev-vdW-DF2, so their agreement shows little. RPBE has no dispersion, and can leave a molecule unbound on those structures, which acts as a false barrier to its landing, so its kinetics means little for bulky precursors.", "network": "The steps were listed by rule: the loss of each ligand, the scissions of small fragments, chosen transfers of H and of ligands, and the ways to volatile products. A step outside that list may be faster. A metal complex or silane that any of our cycles doses is taken only in the pose in which it lands, even where a step makes it on the face. Some have a form that is lower by 0.2 to about 2 eV, so such a step can be far too slow. A larger ligand breaks down only by the one or two routes that a rough search with the learned potential PET-MAD found easiest, and takes H in one order. That choice matters: for one Ru precursor, adding other cycles' carbon fragments cut the growth 7 to 600 times, and the precursor's own deposition thousands of times.", "rates": "Harmonic transition-state theory, on the adsorbates' own modes less a saddle's lowest, with those under 50 cm⁻¹ raised to that, and ideal gases with their full entropy. There's no tunnelling, and equivalent paths count once. Diffusion and a molecule's landing in its adsorbed state are assumed to have no barrier. An atom joins or leaves a solid, with no barrier, as a bare adatom. On a flat face a lone one usually lies well above the solid, so the last ligand may leave more easily at a real step or island. A metal atom can also do so with one of the face's O, as at a kink, and in a further run with one halogen. Either can give etching, which may or may not be real. Where DFT's layers of a compound film's own elements, or of Al or Zn, gather into islands, atoms also pass straight between those and the solids, which can speed etching as well as growth, though a step's values are a lone adatom's. Other atoms first have to leave theirs.", "simulation": "Our own mean-field rate equations, with 15 sites a nm² and nothing fitted to measurements, ran from the clean face for up to 100 cycles. Residues can go on building up for thousands, so even a growth that isn't marked as still changing may later fall, or stop. By-products never return, one with a metal, Si or B but no C or H leaves no faster than its vapour pressure in that functional allows (where it isn't also a reactant, and the calculated solids and 100 Pa of O2 can make it up; RPBE's is often many powers of ten above the others', and can give false etching), and the face keeps its structure. In a cycle, residues stay on top and block the face, and a solid that their chemical potentials favour is only noted. The precursor was also run by itself, on the steps that all its cycles on this face share, and once more with its metal's carbides, nitrides, oxides and phosphides free to grow and one atomic layer of the film within reach. Any carbon of its own can also become graphite, with no barrier, in a third such run, and in no other. In those three its own O, and its N except on a nitride, are crowded as its other fragments are. No other solid has a surface of its own, so the model can miss the growth of an oxide that ends a real window. The cycles ended sooner only where they repeated exactly, or were very slow to integrate. Any others are marked as still changing if their deposit varied by over 5% plus 0.005 atoms a nm² in the last 30, unless they swing. A swing's mean can depend on the time steps. The metal and each calculated compound of the film's two elements can grow, with no barrier to nucleation or to mixing, though a bare metal atom reaches a compound only through its pure solid, and one atomic layer of the earlier film can react in each cycle, or in the whole of a reactant's run by itself. Many windows rest on that depth. Si or B that nothing takes up stays adsorbed, so its dose limits itself by assumption. Bare foreign adatoms that are under 1e-20 a site name no solid, unless the face also holds islands of them, or bare carbon chains.", "crowding": "A fragment's binding weakens as in DFT's layers of it, or of one with the same two or more atoms other than H, and steeply beyond the densest, which a small cell can make too sharp for a large ligand. Any other, and NH3, is raised by the layer's spreading pressure times its van der Waals footprint, and if it's volatile by at most its binding. Any attraction in DFT's layers is left out, unless single atoms gather into islands. A gas with a calculated vapour pressure counts as volatile above 1e-4 Pa, a sharp switch that can itself start or stop the growth. Only this cycle's own layers lend their curves, so another cycle on this face may crowd the same fragment differently. A molecule that may lie on top of the layer takes almost no room, so one that evaporates slowly can pile up past a layer. A metal complex's saddle is raised as its reactants are, and any other by the mean of its two sides. There are no hydrogen bonds between unlike species, so NH3 and H2O are hindered too much. In 5678 of our rev-vdW-DF2 calculations of a fragment or a saddle in a layer of another, made after this rule was chosen, the mean rise was 0.52 eV, and 0.80 eV by this rule, whose mean error was 0.50 eV (77% of the rises' mean size). 40% of those layers were of O, CO, Cl or F, and 75% on pure metals. A full layer can jam, since a step's products need their whole size in it, which can give a false lack of growth. Growth can be very sensitive to those sizes: making one residue 7% smaller cut one cycle's a hundredfold, and giving fragments that differ only in H their own sizes, in place of one, moved some onsets by over 200 K, in several functionals alike. The model also assumes that H crowds only H, that bare metal atoms crowd only each other, that a co-reactant's own O, N, halogen, Si, B, Al or Zn species crowd only each other (but for O beside a halide or oxide precursor), and that all the rest crowd each other. In DFT's layers those groups do crowd each other. The assumption stands in for a real layer's defects and for reactions on top of it, so the groups' amounts can add up to more than a real face holds. One further run has a single group. Where a layer was calculated in two cells, and its lone fragment binds more strongly in the wider one than in the narrower, that gain counts as part of the crowding here, also for the fragments that take its curve, and so isn't in the printed steps."}, "checks_against_measurements": ["This model missed our pass mark against published processes (70% of each outcome right, and temperatures within 50 K, better than guessing their median and 75% in order). So did an earlier version, whose cases guided its changes. It ran at its own doses, on flat faces, and is fitted to no case, but wasn't built blind to any. Growth counted, self-limited or not, at any temperature that the paper tried, unless one foreign solid stayed favoured. The figures are rev-vdW-DF2's. Its new cases are too few for a pass. Of 6 processes that grew the metal, it grew it in 3, but all of those are just old cases with one more dose. In 6 that grew an oxide or a nitride, it grew no metal, but nothing else either. For 7 precursors, its temperatures of decomposition were a mean 219 K from the published ones (42% of the absolute temperature; +162 K with its sign), or 120 K (23%; +40 K) if their carbon can become graphite, against 85 K for guessing their median. Many of the published ones are only upper bounds, and one is disputed. On the old cases, which are no test of the changes, it grew the metal in 19 of the 24 that did (RPBE in 4, and rev-vdW-DF2 in 2 if every adsorbate crowds every other), and wrongly in 3 of the 11 that didn't. It was off by 78 K (16%; +58 K) in 18 lowest reported temperatures of growth, against 47 K for guessing, and by 267 K (50%; +255 K) in 8 of decomposition, or 126 K (24%; +37 K) with graphite, against 86 K. Temperatures outside 50 to 650 °C count as those ends, and without graphite 9 of the 15 precursors didn't decompose below 650 °C. Most of the processes that grew the metal burn the ligands of Ru, Rh or Ir, and none confirms the model's growth from a chloride, or of a silicide or an aluminide.", "Against the tabulated enthalpies of 26 whole reactions of 12 precursors (halides, carbonyls and RuO₄), for each molecule of precursor, the mean absolute error was 1.57 eV (47% of the mean size) in rev-vdW-DF2, 1.59 (47%) in r²SCAN+rVV10, 1.94 (57%) in optB88-vdW and 1.76 (52%) in RPBE. Every one was too far uphill in every method, so the methods' spread doesn't show this error. VASP repeated three of them in all but RPBE, and was a further 0.05 to 0.36 eV uphill (2% to 13% of the error). In rev-vdW-DF2, 93 differences between them of over 0.3 eV (5.1 on average) were 15% off, and 95% had the right sign. So rev-vdW-DF2 missed our pass mark (0.5 eV and 15%). For 3 that burn two precursors' ligands, the mean absolute error was 5.53 eV (8.9% of the mean size) in rev-vdW-DF2, 4.46 (7.1%) in r²SCAN+rVV10, 5.67 (9.1%) in optB88-vdW and 4.88 (7.8%) in RPBE. So rev-vdW-DF2 missed our pass mark (the same).", "Against 15 barriers of small molecules on Ru, Rh, Ir and NiAl, derived from measurements (three are those of functionals that match molecular beams, one of them RPBE), the mean absolute error was 0.41 eV (46% of the mean size) in rev-vdW-DF2, 0.50 (55%) in r²SCAN+rVV10, 0.35 (39%) in optB88-vdW and 0.16 (18%) in RPBE. On average rev-vdW-DF2 put the 7 from the gas 0.56 eV (77%) too low, the 5 splittings on the surface 0.29 eV (31%) too low and the 3 recombinations 0.28 eV (22%) too high. In rev-vdW-DF2, 29 differences between them of over 0.2 eV (0.87 on average) were 58% off, and 86% had the right sign. So rev-vdW-DF2 missed our pass mark (0.2 eV and 25%, with differences under 50% off and 85% right in sign). RPBE met it. Trends between faces are barely tested. No measured case had a halogen, a precursor or a large ligand, or was on Mo or a silicide.", "Against 9 binding energies of H, O and small molecules on Ru, Rh and Ir, derived from measurements, the mean absolute error was 0.33 eV (29% of the mean size) in rev-vdW-DF2, 0.49 (43%) in r²SCAN+rVV10, 0.33 (29%) in optB88-vdW and 0.29 (25%) in RPBE. In rev-vdW-DF2, all of them were too strong. RPBE's error is mostly that of NH₃ and two alkanes, which it binds too weakly or not at all. In rev-vdW-DF2, 7 differences between them of over 0.2 eV (0.61 on average) were 25% off, and 100% had the right sign. So rev-vdW-DF2 missed our pass mark (0.2 eV and 25%, with differences under 50% off and 85% right in sign). Trends between faces are barely tested. No measured case had a halogen, a precursor or a large ligand, or was on Mo or a compound."], "this_network": {"fragments": 86, "steps": {"with a saddle": 124, "with no saddle on their lowest proposed path": 2, "with an estimated top": 2, "dropped, since a fragment of theirs falls apart by itself": 1}, "layers": 18}, "how_steps_are_given": "Each functional's list is the reaction energy and the barrier (electronic, in eV), and log10 of the rate constant per second at 200, 300 and 400 °C. All are for the bare face, and count from reactants that lie apart, so crowding changes them. A rate is the constant times each reactant's coverage, and a landing's is for one site at its dose's pressure. The bonds and the prefactor are rev-vdW-DF2's, and the prefactor goes with the electronic barrier at 300 °C. The lists of fastest steps rank only scissions, chosen transfers and desorption, and not additions or most other reverse steps, which may be faster.", "cycle": {"simulation": "rev-vdW-DF2's at 125 °C", "outcome": "self-limited growth, off the film's composition, with solid C favoured", "its last cycle's balance for each Ni atom, to two figures, without traces but with side reactions, which an endless supply of gas can make huge": "Ni(Me-amd)2(g) → 0.99 Ni(s) + 2 CH3NC(CH3)NCH2(g) + 0.99 H2(g)", "doubt": "For its gases to leave at 125 °C, the model's crowding has to weaken their binding: CH3NC(CH3)NCH2's by at least 1.5 eV. On a real face they may stay, or react in another way.", "route": "One closed route along that cycle's net flows, for one unit of Ni. Others run beside it, so its net reaction needn't be the balance. On balance this route takes up no Si2Cl6 and H2.", "net": {"reaction": "Ni(Me-amd)2(g) → Ni(s) + 2 CH3NC(CH3)NCH2(g) + H2(g)", "electronic energy, and free energy at 200, 300 and 400 °C with each gas at 1 bar, in eV": {"rev-vdW-DF2": [1.84, 0.12, -0.17, -0.46], "r²SCAN+rVV10": [2.14, 0.43, 0.13, -0.16], "optB88-vdW": [1.84, 0.13, -0.17, -0.46], "RPBE": [1.48, -0.24, -0.53, -0.83]}, "agreement": "The functionals disagree on the sign at 300 °C, where they differ by up to 0.66 eV, or 264% of its mean size.", "by_other_methods": {"about": "Enthalpy at 298 K, partly from measurement. The gases and the solid's free atoms are in each method, in Gaussians, with rev-vdW-DF2's vibrations. The atoms condense by their elements' measured enthalpies of sublimation (CRC Handbook, 2000), and a compound forms from its elements in rev-vdW-DF2. It has no spin–orbit coupling, whose lowering of a heavy atom would put deposition further downhill. No rate or simulation uses it. Against the tabulated enthalpies of 12 reductions of gaseous halides and oxides by H₂, the mean absolute error was 0.46 eV (20% of the mean size) in ωB97M-V, 0.55 (23%) in ωB97M(2) and 0.35 (15%) in CCSD(T). So ωB97M-V missed our pass mark (0.5 eV and 15%). On the 26 reactions by which the slabs' methods were checked, the mean absolute error was 0.72 eV (21% of the mean size) in ωB97M-V, 0.85 (25%) in ωB97M(2) and 0.32 (9.4%) in CCSD(T). On the 3 that burn ligands, the mean absolute error was 1.68 eV (2.7% of the mean size) in ωB97M-V, 1.68 (2.7%) in ωB97M(2) and 0.32 (2.1%) in CCSD(T) (on the 1 that gave a value). No scored case had Rh or Ir. The double hybrid ωB97M(2) can break down on Ni and Co complexes: it gives 4.0 eV for Ni(CO)4 → Ni + 4 CO, over twice CCSD(T)'s 1.9. No scored case had Co.", "enthalpy_at_25_°C_eV": {"CCSD(T)": 1.85, "ωB97M-V": 1.36, "ωB97M(2)": 2.3}}}, "doses": [{"dose": "Ni(Me-amd)2", "sum": "Ni(Me-amd)2(g) → Ni(s) + 2 CH3NC(CH3)NCH2(g) + 2 H*", "steps": [{"step": "Ni(Me-amd)2(g) → Ni(Me-amd)2*", "rev-vdW-DF2": [-4.87, 0.0, 3.7, 3.7, 3.7], "r²SCAN+rVV10": [-5.34, 0.0, 3.7, 3.7, 3.7], "optB88-vdW": [-4.96, 0.0, 3.7, 3.7, 3.7], "RPBE": [-2.36, 0.0, 3.7, 3.7, 3.7]}, {"step": "Ni(Me-amd)2* → Ni(Me-amd)* + Me-amd*", "rev-vdW-DF2": [-1.25, 0.2, 10.7, 11.1, 11.3], "r²SCAN+rVV10": [-1.33, 0.25, 10.2, 10.7, 11.0], "optB88-vdW": [-1.16, 0.21, 10.6, 11.0, 11.3], "RPBE": [-1.64, 0.15, 11.2, 11.5, 11.7], "bonds_at_the_saddle": "Ni–N 2.19 Å", "log10_prefactor": 12.9}, {"step": "Ni(Me-amd)* → Ni(CH3NC(CH3)NCH2)* + H*", "times": "2", "rev-vdW-DF2": [-0.38, 1.35, 0.0, 2.3, 3.9], "r²SCAN+rVV10": [-0.54, 1.31, 0.5, 2.7, 4.2], "optB88-vdW": [-0.41, 1.43, -0.8, 1.6, 3.3], "RPBE": [-0.27, 1.48, -1.4, 1.1, 2.9], "bonds_at_the_saddle": "C–H 1.69 Å", "log10_prefactor": 14.1}, {"step": "Ni(CH3NC(CH3)NCH2)* → Ni* + CH3NC(CH3)NCH2*", "times": "2", "rev-vdW-DF2": [0.2, 0.81, 3.2, 4.7, 5.7], "r²SCAN+rVV10": [0.24, 0.83, 3.0, 4.6, 5.6], "optB88-vdW": [0.23, 0.88, 2.5, 4.1, 5.3], "RPBE": [0.39, 1.14, -0.3, 1.8, 3.3], "bonds_at_the_saddle": "Ni–N 3.02 Å", "log10_prefactor": 11.8}, {"step": "Ni* + Me-amd* → Ni(Me-amd)*", "rev-vdW-DF2": [0.07, 0.7, 5.7, 7.0, 7.9], "r²SCAN+rVV10": [0.13, 0.78, 4.8, 6.2, 7.2], "optB88-vdW": [0.06, 0.68, 5.9, 7.1, 8.0], "RPBE": [-0.15, 0.57, 7.1, 8.1, 8.8], "bonds_at_the_saddle": "Ni–N 2.04 Å", "log10_prefactor": 13.1}, {"step": "CH3NC(CH3)NCH2* → CH3NC(CH3)NCH2(g)", "times": "2", "rev-vdW-DF2": [3.27, 3.27, -13.8, -8.0, -3.9], "r²SCAN+rVV10": [3.65, 3.65, -17.9, -11.3, -6.7], "optB88-vdW": [3.28, 3.28, -14.0, -8.1, -4.0], "RPBE": [1.87, 1.87, 1.1, 4.3, 6.6], "log10_prefactor": 20.7}, {"step": "Ni* → Ni(s)", "reaction_energy_eV": {"rev-vdW-DF2": 0.51, "r²SCAN+rVV10": 0.51, "optB88-vdW": 0.49, "RPBE": 0.59}}]}, {"dose": "H2", "sum": "2 H* → H2(g)", "steps": [{"step": "2 H* → H2*", "rev-vdW-DF2": [1.15, 1.33, -0.4, 2.0, 3.7], "r²SCAN+rVV10": [1.43, 1.52, -2.3, 0.4, 2.3], "optB88-vdW": [1.15, 1.39, -1.0, 1.5, 3.2], "RPBE": [1.08, 1.35, -0.6, 1.8, 3.5], "bonds_at_the_saddle": "H–H 0.88 Å", "log10_prefactor": 13.7}, {"step": "H2* → H2(g)", "rev-vdW-DF2": [0.07, 0.07, 10.9, 10.9, 10.8], "r²SCAN+rVV10": [0.06, 0.06, 11.0, 11.0, 10.9], "optB88-vdW": [0.08, 0.08, 10.7, 10.7, 10.7], "RPBE": [-0.02, 0.0, 11.8, 11.6, 11.4], "log10_prefactor": 11.5}]}]}, "competing_reactions": {"fastest_steps_of_each_reactant_and_ligand": {"Ni(Me-amd)2*": [{"step": "Ni(Me-amd)2* → Ni(Me-amd)* + Me-amd*", "values": "as above"}, {"step": "Ni(Me-amd)2* → Ni(CH3NC(CH3)NCH2)(Me-amd)* + H*", "rev-vdW-DF2": [-1.02, 1.41, -1.2, 1.2, 2.8], "r²SCAN+rVV10": [-1.19, 1.48, -2.0, 0.5, 2.3], "optB88-vdW": [-1.0, 1.42, -1.4, 1.0, 2.7], "RPBE": [-1.09, 1.4, -1.2, 1.2, 2.9], "bonds_at_the_saddle": "C–H 1.92 Å", "log10_prefactor": 13.5}, {"step": "Ni(Me-amd)2* + H* → Ni(Me-amd)* + HMe-amd*", "rev-vdW-DF2": [-0.93, 1.67, -3.2, -0.1, 2.0], "r²SCAN+rVV10": [-0.96, 1.92, -5.8, -2.3, 0.1], "optB88-vdW": [-0.79, 1.73, -3.8, -0.6, 1.6], "RPBE": [-1.16, 1.53, -1.6, 1.1, 3.1], "bonds_at_the_saddle": "Ni–N 3.06 Å, N–H 1.31 Å", "log10_prefactor": 14.6}, {"step": "Ni(Me-amd)2* → Ni(Me-amd)2(g)", "rev-vdW-DF2": [4.87, 4.87, -28.4, -19.6, -13.4], "r²SCAN+rVV10": [5.34, 5.34, -33.3, -23.7, -16.9], "optB88-vdW": [4.96, 4.96, -29.3, -20.4, -14.1], "RPBE": [2.36, 2.36, -1.6, 2.5, 5.4], "log10_prefactor": 23.3}], "Si2Cl6*": [{"step": "Si2Cl6* → Si2Cl6(g)", "rev-vdW-DF2": [0.54, 0.54, 11.8, 12.6, 13.1], "r²SCAN+rVV10": [0.58, 0.58, 11.5, 12.3, 12.9], "optB88-vdW": [10.1, 11.2, 11.9], "RPBE": [-0.39, 0.0, 13.0, 13.1, 13.1], "log10_prefactor": 17.4}, {"step": "Si2Cl6* → SiCl2SiCl3* + Cl*", "rev-vdW-DF2": [-1.6, 0.41, 8.0, 8.8, 9.3], "r²SCAN+rVV10": [-1.75, 0.53, 6.8, 7.8, 8.5], "optB88-vdW": [-1.59, 0.45, 7.7, 8.5, 9.1], "RPBE": [-1.28, 0.88, 3.1, 4.7, 5.9], "bonds_at_the_saddle": "Cl–Si 2.18 Å", "log10_prefactor": 12.4}, {"step": "Si2Cl6* → 2 SiCl3*", "note": "Its top isn't a converged saddle, but is held where a learned potential's was.", "rev-vdW-DF2": [-1.79, 4.9, 6.2, 7.1], "r²SCAN+rVV10": [-1.95, 0.75, 4.4, 5.8, 6.8], "optB88-vdW": [-1.75, 0.76, 4.3, 5.8, 6.8], "RPBE": [-1.47, 1.16, 0.2, 2.3, 3.8], "log10_prefactor": 12.5}], "H2*": [{"step": "H2* → H2(g)", "values": "as above"}, {"step": "H2* → 2 H*", "rev-vdW-DF2": [-1.15, 0.18, 7.8, 8.0, 8.2], "r²SCAN+rVV10": [-1.43, 0.09, 8.8, 8.9, 8.9], "optB88-vdW": [-1.15, 0.25, 7.1, 7.5, 7.7], "RPBE": [-1.08, 0.28, 6.8, 7.2, 7.5], "bonds_at_the_saddle": "H–H 0.88 Å", "log10_prefactor": 9.6}], "Me-amd*": [{"step": "Me-amd* → CH3CNCH3* + CH3N*", "rev-vdW-DF2": [-0.45, 0.5, 8.3, 9.1, 9.7], "r²SCAN+rVV10": [-0.49, 0.49, 8.4, 9.2, 9.8], "optB88-vdW": [-0.49, 0.48, 8.6, 9.4, 9.9], "RPBE": [-0.49, 0.65, 6.8, 7.8, 8.6], "bonds_at_the_saddle": "N–C 1.89 Å", "log10_prefactor": 13.6}, {"step": "Me-amd* → CH3NC(CH3)NCH2* + H*", "rev-vdW-DF2": [-0.11, 1.38, 0.0, 2.3, 3.9], "r²SCAN+rVV10": [-0.18, 1.45, -0.8, 1.6, 3.3], "optB88-vdW": [-0.12, 1.37, 0.1, 2.3, 3.9], "RPBE": [-0.03, 1.58, -2.1, 0.5, 2.3], "bonds_at_the_saddle": "C–H 2.92 Å", "log10_prefactor": 14.4}]}, "the_precursor_alone": {"about": "One dose and purge of the precursor on the clean face at 400 °C, in rev-vdW-DF2's simulation.", "gases_given_off_less_taken_up_per_nm2": {"CH3NC(CH3)NCH2(g)": 18000, "Ni(Me-amd)2(g)": -9600, "H2(g)": 9500, "CH3CHNCH3(g)": 620, "HCN(g)": 590, "HMe-amd(g)": 72, "CH2NH(g)": 22}, "left_on_each_nm2": {"Ni*": 7.8, "N*": 3.9, "Ni(CH3NC(CH3)NCH2)*": 0.97, "CCN*": 0.4}, "one_of_its_routes": "Ni(Me-amd)2(g) → Ni(s) + 2 CH3NC(CH3)NCH2(g) + H2(g)", "steps": [{"step": "Ni(Me-amd)2(g) → Ni(Me-amd)2*", "values": "as above"}, {"step": "Ni(Me-amd)2* → Ni(Me-amd)* + Me-amd*", "values": "as above"}, {"step": "Ni(Me-amd)* → Ni(CH3NC(CH3)NCH2)* + H*", "times": "2", "values": "as above"}, {"step": "Ni(CH3NC(CH3)NCH2)* → Ni* + CH3NC(CH3)NCH2*", "times": "2", "values": "as above"}, {"step": "Ni* + Me-amd* → Ni(Me-amd)*", "values": "as above"}, {"step": "CH3NC(CH3)NCH2* → CH3NC(CH3)NCH2(g)", "times": "2", "values": "as above"}, {"step": "2 H* → H2*", "values": "as above"}, {"step": "H2* → H2(g)", "values": "as above"}, {"step": "Ni* → Ni(s)", "values": "as above"}]}, "by_thermodynamics": {"about": "Each reactant's most favourable overall reaction by itself or with the film, whatever its rate, among the calculated solids and this network's gases, by rev-vdW-DF2's free energy at 300 °C.", "Ni(Me-amd)2": {"reaction": "23 NiSi(s) + Ni(Me-amd)2(g) → 12 Ni2Si(s) + Si3N4(s) + 8 SiC(s) + 9 H2(g)", "electronic energy, and free energy at 200, 300 and 400 °C with each gas at 1 bar, in eV": {"rev-vdW-DF2": [-8.22, -13.68, -14.43, -15.18], "r²SCAN+rVV10": [-9.9, -15.35, -16.11, -16.86], "optB88-vdW": [-9.29, -14.75, -15.51, -16.26], "RPBE": [-4.71, -10.17, -10.93, -11.68]}, "agreement": "The functionals agree on the sign at 300 °C, where they differ by up to 5.18 eV, or 36% of its mean size."}, "Si2Cl6": {"reaction": "1/2 NiSi(s) + Si2Cl6(g) → 1/2 NiSi2(s) + 3/2 SiCl4(g)", "electronic energy, and free energy at 200, 300 and 400 °C with each gas at 1 bar, in eV": {"rev-vdW-DF2": [-0.1, -0.37, -0.42, -0.46], "r²SCAN+rVV10": [-0.21, -0.48, -0.53, -0.57], "optB88-vdW": [-0.01, -0.28, -0.33, -0.38], "RPBE": [-0.12, -0.39, -0.44, -0.49]}, "agreement": "The functionals agree on the sign at 300 °C, where they differ by up to 0.20 eV, or 47% of its mean size."}, "H2": "none"}, "decomposition_in_the_gas": {"method": "Single points in Gaussian bases in our DFT code, on PBE0-D3(BJ) structures, for the single steps that a search with the learned potential OrbMol-v2 found likeliest. Saddles have transition-state theory's rates, and bonds that break without one a ceiling, from rejoining at every collision. The rates are for 10 Pa of the vapour in 100 Pa of N2, and are forward ones alone, so less is lost where the products rejoin. Surfaces, chains and routes of several steps aren't counted, and can be far faster. Against 5 measured rates of silanes' and aluminium alkyls' eliminations at high pressure, the rates were off by a mean factor of 18.1 in ωB97M-V, 19.8 in PBE0-D3(BJ) and 86.0 in r²SCAN-D4. As free-energy barriers, in ωB97M-V, 8 differences between them of over 0.2 eV (0.68 on average) were 29% off, and 100% had the right sign. So ωB97M-V missed our pass mark (tenfold, with differences under 50% off and 85% right in sign). No transition metal's rate was checked, nor the slowing at low pressure. These rates aren't in the simulation.", "Ni(Me-amd)2": {"fastest_at_400_°C": "Ni(Me-amd)2 → NiH(Me-amd) + CH3NC(CH3)NCH2", "doubts": ["Some of these results are doubtful; see the notes after them."], "log10 of a ceiling on the calculated channels' forward rate per second at 200, 300 and 400 °C": {"ωB97M-V": [-7.4, -2.3, 1.3], "PBE0-D3(BJ)": [-8.8, -3.4, 0.4], "r²SCAN-D4": [-7.5, -3.5, -0.3], "ωB97M(2)": [-10.5, -4.7, -1.8], "CCSD(T)": [-9.3, -5.1, -1.8]}, "notes_on_the_results": {"doubts": ["The fastest channel, Ni(Me-amd)2 → NiH(Me-amd) + CH3NC(CH3)NCH2, needs a change of spin, so its real rate may be lower by many powers of ten.", "ωB97M-V's energy of Ni(Me-amd)2 → NiH(Me-amd) + CH3NC(CH3)NCH2 is 43 kJ/mol below CCSD(T)'s 326 (both electronic), so the main value is unsure.", "The energy of Ni(Me-amd)2 → NiH(Me-amd) + CH3NC(CH3)NCH2 by ωB97M(2) lies 43 kJ/mol outside the other functionals' 283 to 305 (all electronic). Either side may be wrong."]}}, "Si2Cl6": {"fastest_at_400_°C": "Si2Cl6 → SiCl4 + SiCl2", "log10 of the calculated channels' forward rate per second at 200, 300 and 400 °C": {"ωB97M-V": [-7.2, -3.5, -1.0], "PBE0-D3(BJ)": [-7.7, -3.9, -1.3], "r²SCAN-D4": [-7.7, -4.0, -1.3], "ωB97M(2)": [-8.3, -4.4, -1.7], "CCSD(T)": [-8.8, -4.8, -2.1]}}, "H2": {"fastest_at_400_°C": "H2 → 2 H", "log10 of a ceiling on the calculated channels' forward rate per second at 200, 300 and 400 °C": {"ωB97M-V": [-39.8, -31.6, -25.8], "PBE0-D3(BJ)": [-38.0, -30.1, -24.5], "r²SCAN-D4": [-39.4, -31.3, -25.6], "ωB97M(2)": [-39.8, -31.6, -25.8], "CCSD(T)": [-40.2, -31.9, -26.1]}}}}, "simulated_growth": {"about": "Simulated every 25 °C. Growth is the metal's atoms a nm² in the last cycle, and counts from 0.15. It's unlimited, as in chemical vapour deposition, if it's over 30 or if a dose of the precursor by itself still deposits over a quarter as much after 200 to 1,900 s of it, on the shared steps, which lack any traps or routes that this cycle's add. That deposit may then still be changing, by tenfold or more. What one reactant deposits otherwise is named at about that share, and etching is a net loss of the metal. Such rates assume an endless supply of gas. Self-limited growth needn't be saturated, since the cycle may clear the residues that stop a reactant by itself. A window is where growth is self-limited, the metal's share of the deposit is within 9 at.% of the film's, the precursor doesn't go on depositing with its residues, and no foreign solid is named. One is named only if it's favoured at the end of every dose (in unlimited growth, of the precursor's), among the elements and the incomplete set of compounds, nearly all binary, that were calculated. The face also has to hold over one atom a nm² of each of its foreign elements, even if only in whole ligands, so a solid may be favoured within a window too. Of several, the one that gains most for each of its atoms is named, though another may be more stable. Wherever growth passed those tests as self-limited, up to five cycles were also run with the precursor's dose 100 times as long, and likewise with that of any co-reactant with Al or Zn. The precursor's part of a deposit is its metal, and that co-reactant's is all the rest. Unless that part was then under 4.5 atoms a nm², or under 7.5 times the usual growth, whole runs followed with the dose 10 and 100 times as long, and one that swings gives its mean. A rise from one length to the next is steep if each usual dose's length adds over 0.15 atoms a nm², and over a quarter of the usual growth. Growth doesn't count as self-limited where that part passes 45 atoms a nm² (80 for the precursor on a metal, with a co-reactant of Si or B, or with one of Al or Zn where the precursor alone deposits under 0.15) with or after a steep rise, even if it then levels off. Where the hundredfold dose gave under 45, but over 13.5 and over 22.5 times the usual growth, a dose 1,000 times as long was run too, which counts only if its own rise is steep. All those runs start from the clean face, which a longer dose can poison sooner, so a rise can be missed. The amounts are given up to 400 °C, and not for the further runs. All four functionals put every checked deposition from a halide, a carbonyl or RuO4 too far uphill, by about half of its enthalpy's mean size, so a lack of growth, or etching, may be false even where they agree.", "doubt": "Any metal from the precursor by itself grows at this compound face's rates, though it would soon cover the face, so such growth may be false. As the precursor lands, a ligand already lets go of much of its hold on the metal, so its binding includes that, and its first barriers aren't those of the whole molecule. Whether a search finds such a form is partly chance, and can make similar precursors' binding differ by over 2 eV. The precursor's carbon has no sink in the model's main runs, so any that stays shuts the face, and limits the growth by assumption. A lack of deposition by the precursor alone, or a window's upper end, is therefore no sign that it's stable. In the other limit, if its carbon can also become graphite with no barrier, which may be too easy, the precursor alone first goes on depositing at 150 °C in rev-vdW-DF2. Only bare C atoms and chains become graphite, so any other fragments can jam the face, and delay that by over 100 K.", "rev-vdW-DF2": {"outcomes": {"50 to 100 °C": "no growth of NiSi, with solid C favoured", "125 °C": "self-limited growth, off the film's composition, with solid C favoured", "150 to 450 °C": "unlimited growth, off the film's composition, with solid C favoured", "475 to 650 °C": "unlimited growth, off the film's composition, with solid C favoured; the precursor by itself deposits more if its residues can form Ni3C (which is unstable to its elements at 300 °C, and so stands for an impure film)"}, "°C": [100, 150, 200, 250, 300, 350, 400], "Ni in a cycle": [0, 0.22, 4.0, 25, 320, 2600, 9600], "Si in a cycle": [0, 0, 0, 0, 0, 0, 0], "Ni from the precursor alone, with no sink for its carbon": [0, 0.31, 4.5, 52, 360, 820, 15], "the same if its residues can form solids": [0, 0.31, 4.5, 51, 350, 790, 50], "Ni from the precursor alone, if its residues can form solids, and its carbon graphite, with no barrier": [0, 0.31, 4.5, 51, 410, 2300, 8700], "still_changing_in_the_last_cycle": "150 and 250 °C", "C left in broken ligands by its first dose": [18, 17, 8.3, 21, 11, 8.9, 4.7], "at_100_°C_where_the_cycles_give_no_growth": {"left_on_each_nm2": {"Ni*": 5.0, "Ni(Me-amd)*": 2.8, "SiN(C(CH3)(NCH3))(CH3)*": 2.8, "H*": 2.7}, "most_limiting_step": "The face is still slowly filling with C, of which the doses remove less than they bring."}}, "r²SCAN+rVV10": {"outcomes": {"50 to 100 °C": "no growth of NiSi, with solid C favoured", "125 °C": "self-limited growth, off the film's composition, with solid C favoured", "150 to 600 °C": "unlimited growth, off the film's composition, with solid C favoured", "625 to 650 °C": "unlimited growth, off the film's composition, with solid C favoured; the precursor by itself deposits more if its residues can form Ni3C (which is unstable to its elements at 300 °C, and so stands for an impure film)"}, "°C": [100, 150, 200, 250, 300, 350, 400], "Ni in a cycle": [0.072, 1.7, 3.2, 64, 90, 1100, 3000], "Si in a cycle": [0, 0, 0, 0, 0, 0, 0], "Ni from the precursor alone, with no sink for its carbon": [0, 0.82, 8.7, 62, 400, 130, 1.5], "the same if its residues can form solids": [0, 0.82, 8.7, 62, 400, 100, 4.7], "Ni from the precursor alone, if its residues can form solids, and its carbon graphite, with no barrier": [0, 0.82, 8.7, 63, 440, 1200, 3000], "still_changing_in_the_last_cycle": "100, 225 and 275 °C", "C left in broken ligands by its first dose": [19, 18, 19, 19, 18, 11, 7.9], "at_100_°C_where_the_cycles_give_no_growth": {"left_on_each_nm2": {"Ni*": 7.8, "H*": 3.5, "Ni(Me-amd)*": 2.9, "SiN(C(CH3)(NCH3))(CH3)*": 2.8}, "most_limiting_step": "Ni(Me-amd)* → Ni(CH3NC(CH3)NCH2)* + H*, in the dose and purge of Si2Cl6. Its barrier on the bare face is 1.31 eV. Made ten times faster both ways, it raises the growth a few cycles later from 0.073 to 0.57, the most of 8 tried that pile up no residue. Over the last 20 of 200 more cycles the mean growth is 0.58 with that haste, and 0.074 without."}}, "optB88-vdW": {"outcomes": {"50 °C": "no growth of NiSi, with solid Si3N4 favoured", "75 to 125 °C": "no growth of NiSi, with solid C favoured", "150 to 175 °C": "unlimited growth, off the film's composition, with solid C favoured", "200 to 225 °C": "unlimited growth, off the film's composition, with solid C favoured; the precursor by itself deposits more if its residues can form Ni3C (which is unstable to its elements at 300 °C, and so stands for an impure film)", "250 to 400 °C": "unlimited growth, off the film's composition, with solid C favoured", "425 to 650 °C": "unlimited growth, off the film's composition, with solid C favoured; the precursor by itself deposits more if its residues can form Ni3C (which is unstable to its elements at 300 °C, and so stands for an impure film)"}, "°C": [100, 150, 200, 250, 300, 350, 400], "Ni in a cycle": [0, 0.19, 1.5, 7.1, 100, 530, 2000], "Si in a cycle": [0, 0, 0, 0, 0, 0, 0], "Ni from the precursor alone, with no sink for its carbon": [0, 0.058, 2.7, 1.7, 14, 150], "the same if its residues can form solids": [0, 0.058, 1.2, 2.4, 1.7, 13, 480], "Ni from the precursor alone, if its residues can form solids, and its carbon graphite, with no barrier": [0, 0.058, 1.2, 3.7, 45, 370, 1800], "still_changing_in_the_last_cycle": "125 °C", "C left in broken ligands by its first dose": [18, 18, 12, 5.7, 3.7, 2.3, 0.9], "at_125_°C_where_the_cycles_give_no_growth": {"left_on_each_nm2": {"Ni*": 6.0, "SiN(C(CH3)(NCH3))(CH3)*": 2.8, "CH2N*": 2.7, "H*": 2.7}, "most_limiting_step": "Me-amd* → CH3CNCH3* + CH3N*, in the dose and purge of Ni(Me-amd)2. Its barrier on the bare face is 0.48 eV. Made ten times faster both ways, it raises the growth a few cycles later from 0.0086 to 0.068, the most of 3 tried that pile up no residue. Over the last 20 of 200 more cycles the mean growth is 0.069 with that haste, and 0.032 without."}}, "RPBE": {"outcomes": {"50 to 125 °C": "no growth of NiSi, with solid Si3N4 favoured", "150 to 225 °C": "no growth of NiSi, with solid C favoured", "250 to 650 °C": "unlimited growth, off the film's composition, with solid C favoured"}, "°C": [100, 150, 200, 250, 300, 350, 400], "Ni in a cycle": [0.0098, 0, 0.042, 0.45, 5.5, 88, 980], "Si in a cycle": [0, 0, 0, 0, 0, 0, 0], "Ni from the precursor alone, with no sink for its carbon": [0.015, 0.015, 0.037, 0.45, 5.4, 87, 980], "Ni from the precursor alone, if its residues can form solids, and its carbon graphite, with no barrier": [0.015, 0.015, 0.037, 0.44, 5.4, 87, 980], "still_changing_in_the_last_cycle": "75 to 125 and 175 °C", "earlier_cycles_that_did_grow_where_the_last_doesn't,_if_ten_or_more": {"150 °C": 13, "225 °C": 17}, "C left in broken ligands by its first dose": [13, 7.0, 0.88, 1.7, 11, 7.1, 1.9], "at_225_°C_where_the_cycles_give_no_growth": {"left_on_each_nm2": {"Ni*": 7.8, "Ni(CH3NC(CH3)NCH2)*": 2.8, "H*": 0.79}, "most_limiting_step": "Ni(CH3NC(CH3)NCH2)* → Ni* + CH3NC(CH3)NCH2*, in the dose and purge of Ni(Me-amd)2. Its barrier on the bare face is 1.14 eV. Made ten times faster both ways, it raises the growth a few cycles later from 0.14 to 0.28, the most of 6 tried that pile up no residue. Over the last 20 of 200 more cycles the mean growth is 0.28 with that haste, and 0.14 without. It makes a bare adatom, which real growth may not need."}}, "rev-vdW-DF2, if every adsorbate crowds every other": {"50 to 175 °C": "no growth of NiSi, with solid Si3N4 favoured", "200 °C": "self-limited growth, off the film's composition, with solid C favoured", "225 °C": "growth, off the film's composition, with solid C favoured; the deposit rises steeply with a longer dose of Ni(Me-amd)2, to several layers", "250 to 650 °C": "unlimited growth, off the film's composition, with solid C favoured"}, "rev-vdW-DF2, if a metal atom can join or leave the film with one halogen, as at a kink": {"50 to 100 °C": "no growth of NiSi, with solid C favoured", "125 °C": "self-limited growth, off the film's composition, with solid C favoured", "150 to 450 °C": "unlimited growth, off the film's composition, with solid C favoured", "475 to 650 °C": "unlimited growth, off the film's composition, with solid C favoured; the precursor by itself deposits more if its residues can form Ni3C (which is unstable to its elements at 300 °C, and so stands for an impure film)"}}, "one_simulated_cycle": {"about": "Cycle 100 of rev-vdW-DF2's simulation at 125 °C, on each nm². Only the largest amounts are given.", "doses": [{"dose": "Ni(Me-amd)2", "gases_given_off_less_taken_up": {"CH3NC(CH3)NCH2(g)": 0.39, "Ni(Me-amd)2(g)": -0.21, "H2(g)": 0.04}, "left_after_its_purge": {"Ni*": 7.8, "Ni(Me-amd)*": 3.0, "SiN(C(CH3)(NCH3))(CH3)*": 2.8, "H*": 2.6}, "change_in_solids": {"Ni(s)": 0.18}}, {"dose": "Si2Cl6", "gases_given_off_less_taken_up": {"H2(g)": 0.085, "CH3NC(CH3)NCH2(g)": 0.013}, "left_after_its_purge": {"Ni*": 7.8, "SiN(C(CH3)(NCH3))(CH3)*": 2.8, "Ni(Me-amd)*": 2.8, "H*": 2.6, "Ni(CH3NC(CH3)NCH2)*": 0.21}, "change_in_solids": {}}, {"dose": "H2", "gases_given_off_less_taken_up": {"H2(g)": 0.078, "CH3NC(CH3)NCH2(g)": 0.012}, "left_after_its_purge": {"Ni*": 7.8, "SiN(C(CH3)(NCH3))(CH3)*": 2.8, "H*": 2.6, "Ni(Me-amd)*": 2.6, "Ni(CH3NC(CH3)NCH2)*": 0.35}, "change_in_solids": {}}]}, "simulated_window_up_to_400_°C": {"rev-vdW-DF2": "none", "r²SCAN+rVV10": "none", "optB88-vdW": "none", "RPBE": "none", "agreement": "No functional has one.", "rev-vdW-DF2, if every adsorbate crowds every other": "none", "rev-vdW-DF2, if a metal atom can join or leave the film with one halogen, as at a kink": "none", "self-limited growth, without the window's other conditions": {"rev-vdW-DF2": "125 °C", "r²SCAN+rVV10": "125 °C", "optB88-vdW": "none", "RPBE": "none"}}}